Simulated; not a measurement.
{"formula": "BaFe4Sb12", "space_group": "Im-3", "property": "Bader charges", "method": {"name": "r²SCAN, with Bader's analysis of the density", "program": "our DFT code", "known_error": "In our tests on over 100 crystals, our DFT code's and VASP's mean charges of an element differed by 0.01 e in the median, and by about 0.3 e at most, in perchlorates, where our DFT code's match a calculation with all the electrons."}, "notes": ["A Bader charge is not an oxidation state: in a salt it's usually smaller, and in an alloy it also counts how the atoms share the space.", "Our own script averages the atoms' charges, and gives any maximum of the density on a bond between two like atoms of a non-metal or metalloid to those atoms.", "Electrons between the atoms, as in an electride, count as an atom's unless the density has a maximum there.", "The values leave out spin–orbit coupling.", "The remaining notes are on the crystal's structure and ground state.", "r²SCAN puts the magnetic metals Cr, Fe and Co too low in energy beside many of their compounds, so one that has been made can seem unstable, most of all where that element is among its competing phases.", "r²SCAN can give a metal moments that are too large, or that the real one lacks, and can choose the wrong order."], "values": {"mean_charges_e": {"Ba": 1.2, "Fe": 0.02, "Sb": -0.11}, "mean_basin_volumes_Å3": {"Ba": 24.4, "Fe": 13.7, "Sb": 26.4}}, "structure": {"cell": {"a": 9.254}, "sites": [["Ba", "2a", 0, 0, 0], ["Fe", "8c", 0.25, 0.25, 0.25], ["Sb", "24g", 0, 0.1615, 0.3399]], "relaxed_in": "r²SCAN", "starting_structure": "a calculated one from the Materials Project"}, "ground_state": {"method": "r²SCAN", "program": "our DFT code", "energy_above_hull_meV_per_atom": 49, "magnetic_order": "antiferromagnetic"}, "run_times": {"this_property": ["Our DFT code, r²SCAN single point with Bader charges (34 atoms, 108 k-points, spin-polarised): 1.9 min on 16 vCPUs (AMD EPYC)."]}}